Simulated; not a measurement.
{"subject": "A step of wet etching: the Si–C bond of SiF₃–CH₃, attacked in water by HF₂⁻, with 6 further water molecules", "context": "The cluster is a free molecule that stands for one site of a low-k organosilicate, with no lattice to hold it. The etchant is met in buffered and dilute HF. Clusters and etchants are crossed systematically, so this needn't be a workable etch, and one step's rate isn't a film's etch rate.", "cluster_smiles": "F[Si:1](F)(F)[CH3:2]", "etchant_smiles": "[F-:3].F", "numbered_atoms": "1 is the centre, 2 leaves it, and 3 or an atom like it attacks. Protons on N, O, S and halogens are free to move, so the names are of the starting forms.", "total_charge": -1, "method": {"search": "A learned potential (OrbMol-v2), with a correction for the solvent that we fitted to DFT, searched at random for the complexes, intermediates and saddles, with protons passing directly or by way of the other molecules. It kept only paths on which the named etchant breaks the named bond, though a water may bind the centre too, and which leave the cluster's other bonds whole. So an attack by another of the molecules, on another bond or on a capping group may be faster. Most of that search ran on a quicker network that we taught to copy the potential, which then refined the lowest. All structures are closed shells, so no path by way of radicals, or of the solid's own electrons and holes, was searched.", "structures_and_vibrations": "B3LYP-D4 in PySCF, in a C-PCM continuum of water with SMD's radii (but at least 2 Å for metals), then converged the lowest candidates, followed each saddle downhill to both its ends by relaxations in short steps, and gave the vibrations, by differences of its forces. Its basis is def2-SVP on H to F, and def2-TZVP on heavier atoms without the main groups' f functions, with diffuse functions on N, chalcogens and halogens. Every structure, vibration and energy here is from DFT or beyond. ", "energies": "Final energies are single points by PySCF, in the def2-TZVPD basis with density fitting, in SMD's continuum of water at 25 °C, with SMD18's radii for Br and I and at least 2 Å for each metal. Elements past Kr have def2's scalar-relativistic core potentials, and there is no other relativity, no spin–orbit coupling and no counterpoise correction. The second continuum is C-PCM, with 1.2 times the van der Waals radii (1.32 Å for H, and at least 2.4 Å for metals) and no surface tensions. The values in a vacuum are on the same structures. There most ions with two or more negative charges don't bind their last electrons, which only the basis holds in. CCSD(T) is a composite estimate of its basis limit in a vacuum, with ωB97M-V's solvation energy added: Hartree–Fock in quadruple zeta, MP2's correlation extrapolated from triple and quadruple zeta (both by PySCF), and Psi4's DLPNO-CCSD(T) less its local MP2 in triple zeta, with its normal cut-offs, but for a tight one on pairs and looser ones on triples. The bases are jun-cc-pV(n+d)Z for H, B to F and Al to Cl, cc-pwCVnZ for the d block, and aug-cc-pwCVnZ less its highest diffuse shell for the heavier p block, with core potentials from Cu on. The d block's outer cores and the heavier p block's d shells are correlated, and other cores are frozen. On 14 small reactions of ours, the local approximation was 0.014 eV (0.6% of their mean size) from canonical CCSD(T) on average, and at most 0.04 eV (3%), and bound every complex a little too weakly.", "charges_and_bond_orders": "Charges, Wiberg's bond orders (both in intrinsic atomic orbitals) and frontier levels are ωB97M-V's in SMD. Atoms are numbered by their lines in that point's own structure, and angles are in degrees.", "free_energies": "A free energy adds to each method's energy the zero-point and thermal terms of a rigid rotor and harmonic oscillator, with Grimme's free-rotor entropy for soft modes, at 1 mol/L. Each state is the lowest arrangement that was found for it, with no symmetry number or entropy of conformers, so values are for one bond. Changes of conformer and of hydrogen bonds, the moves of protons away from an intermediate's centre or within the reactants' and products' complexes, and a metal's uptake of water are all taken to be fast.", "barriers_and_rates": "The barrier is the largest rise in free energy along the path, from the separate reactants, their complex, or any intermediate that is reached before that rise's top. B3LYP-D4, with estimated thermal terms, judges which minima off the path are so reached. But where such a minimum seemed deep enough to raise the barrier, and its way in lay within about 30 kJ/mol of that top, ωB97M-V at 25 °C settles it for all methods. Every method's barrier is along the path that is lowest by ωB97M-V, which needn't be its own lowest. Rates are Eyring's, with no tunnelling or recrossing. The continuum is that of pure water at 25 °C at every temperature, which is a rough stand-in for a hot or concentrated bath, and its own entropy is counted in the energy. Bringing molecules together costs a gas's entropy here, so a barrier from the separate reactants probably grows too fast with temperature, by roughly 15 kJ/mol in 100 K, and these rates give no reliable activation energy."}, "known_errors": "These calculations missed their check against measurements, in every method. On 31 measured rates of molecules in water, ωB97M-V's barriers are 13 kJ/mol (17%) off on average, which is over a hundredfold in rate. It orders 49 of 53 clearly different pairs of molecules' rates rightly, but its differences are about as far off as the measured ones are large. Against 19 etch rates of Si, Ge and their compounds, each taken as one site's barrier, it's 27 kJ/mol (30%) off, and orders only 16 of 21 clear pairs rightly, so it doesn't predict selectivities. Its 22 activation energies are 30 kJ/mol (51%) too low on average. No molecule tested an oxidation, fluoride's attack on Si, or any bond of Si or Ge but Si–O, and nothing tested HfO₂, ZrO₂, a low-k film or any III–V compound but AlN. In our own tests, three new searches in place of the one, with an earlier and less thorough way of following them up, moved 102 barriers by 4 kJ/mol (6%) on average, 13 of them by over 10, and by at most 26. Converging and vibrating the structures again in a triple-zeta basis on every atom moved 21 smaller cases' barriers by 1.2 kJ/mol (1.4%) on average, and by at most 4. The forces leave out the grid's response. Adding it, on a finer grid, moved 34 structures' free energies by 0.3 kJ/mol on average (0.4% of a typical barrier), and by at most 3.", "separate_reactants": {"about": "The zero of every level is the cluster alone at 1 mol/L, and the etchant together with its waters at 1 mol/L, each in the continuum.", "cluster": {"centre": "Si2", "centre's_charge": 2.04, "centre's_neighbours": [{"atoms": "Si2–C1", "group": "CH₃, which leaves", "length_ang": 1.815, "bond_order": 0.85, "charge": -0.97}, {"atoms": "Si2–F3", "group": "F", "length_ang": 1.599, "bond_order": 0.65, "charge": -0.57, "hydrogen_bonds_accepted": 0, "angle_from_the_leaving_atom": 113}, {"atoms": "Si2–F4", "group": "F", "length_ang": 1.599, "bond_order": 0.65, "charge": -0.57, "hydrogen_bonds_accepted": 0, "angle_from_the_leaving_atom": 113}, {"atoms": "Si2–F5", "group": "F", "length_ang": 1.599, "bond_order": 0.65, "charge": -0.57, "hydrogen_bonds_accepted": 0, "angle_from_the_leaving_atom": 113}], "highest_filled_eV": -12.514, "lowest_empty_eV": 0.85}, "etchant_with_its_waters": {"molecules": "HF₂⁻ + 6 H₂O", "highest_filled_eV": -11.17}}, "mechanism": "associative: the centre takes a new group, and the bond breaks afterwards", "lowest_path_found": [{"point": "the reactants' complex", "molecules": "SiCH₃F₃ + HF₂⁻ + 6 H₂O", "free_energy_at_25_C_kJ_per_mol": {"ωB97M-V": 32.2, "PBE0-D3(BJ)": 33.9, "r²SCAN-D4": 31.0, "LC-ωPBE-D3(BJ)": 34.3, "ωB97M-V in C-PCM": 35.4}, "energy_without_thermal_terms_by_ωB97M-V_kJ_per_mol": -12.4, "centre": "Si2", "centre's_charge": 2.03, "centre's_neighbours": [{"atoms": "Si2–C5", "group": "CH₃, which leaves", "length_ang": 1.814, "bond_order": 0.85, "charge": -0.97}, {"atoms": "Si2–F1", "group": "F", "length_ang": 1.601, "bond_order": 0.65, "charge": -0.58, "hydrogen_bonds_accepted": 0, "angle_from_the_leaving_atom": 113}, {"atoms": "Si2–F3", "group": "F", "length_ang": 1.598, "bond_order": 0.65, "charge": -0.57, "hydrogen_bonds_accepted": 0, "angle_from_the_leaving_atom": 114}, {"atoms": "Si2–F4", "group": "F", "length_ang": 1.597, "bond_order": 0.65, "charge": -0.57, "hydrogen_bonds_accepted": 0, "angle_from_the_leaving_atom": 114}]}, {"point": "held point 1", "what": "No lower saddle was found for this part, in which Si2–F6 forms and H17 moves from O9 to F7. In its place this is the structure relaxed with Si2–F6 held apart, from which DFT falls to the bonded side when it's let go.", "force_left_on_that_bond_eV_per_ang": 0.05, "free_energy_at_25_C_kJ_per_mol": {"ωB97M-V": 46.9, "PBE0-D3(BJ)": 43.0, "r²SCAN-D4": 40.9, "LC-ωPBE-D3(BJ)": 41.5, "ωB97M-V in C-PCM": 50.4}, "energy_without_thermal_terms_by_ωB97M-V_kJ_per_mol": 7.6, "centre": "Si2", "centre's_charge": 2.03, "centre's_neighbours": [{"atoms": "Si2–C5", "group": "CH₃, which leaves", "length_ang": 1.814, "bond_order": 0.85, "charge": -0.96}, {"atoms": "Si2–F1", "group": "F", "length_ang": 1.599, "bond_order": 0.65, "charge": -0.57, "hydrogen_bonds_accepted": 0, "angle_from_the_leaving_atom": 115}, {"atoms": "Si2–F3", "group": "F", "length_ang": 1.605, "bond_order": 0.64, "charge": -0.58, "hydrogen_bonds_accepted": 0, "angle_from_the_leaving_atom": 112}, {"atoms": "Si2–F4", "group": "F", "length_ang": 1.598, "bond_order": 0.65, "charge": -0.57, "hydrogen_bonds_accepted": 0, "angle_from_the_leaving_atom": 115}, {"atoms": "Si2–F6", "group": "F", "length_ang": 3.278, "bond_order": 0, "charge": -0.67, "hydrogen_bonds_accepted": 3, "angle_from_the_leaving_atom": 77}]}, {"point": "intermediate 1", "what": "an adduct", "molecules": "SiCH₃F₄⁻ + F⁻ + H₃O⁺ + 5 H₂O", "free_energy_at_25_C_kJ_per_mol": {"ωB97M-V": 10.2, "PBE0-D3(BJ)": 10.3, "r²SCAN-D4": 5.8, "LC-ωPBE-D3(BJ)": 7.9, "ωB97M-V in C-PCM": 18.1}, "energy_without_thermal_terms_by_ωB97M-V_kJ_per_mol": -48.1, "centre": "Si2", "centre's_charge": 1.95, "centre's_neighbours": [{"atoms": "Si2–C5", "group": "CH₃, which leaves", "length_ang": 1.86, "bond_order": 0.79, "charge": -0.94}, {"atoms": "Si2–F1", "group": "F", "length_ang": 1.639, "bond_order": 0.61, "charge": -0.6, "hydrogen_bonds_accepted": 0, "angle_from_the_leaving_atom": 121}, {"atoms": "Si2–F3", "group": "F", "length_ang": 1.659, "bond_order": 0.58, "charge": -0.59, "hydrogen_bonds_accepted": 1, "angle_from_the_leaving_atom": 124}, {"atoms": "Si2–F4", "group": "F", "length_ang": 1.736, "bond_order": 0.47, "charge": -0.63, "hydrogen_bonds_accepted": 1, "angle_from_the_leaving_atom": 93}, {"atoms": "Si2–F7", "group": "F", "length_ang": 1.73, "bond_order": 0.48, "charge": -0.63, "hydrogen_bonds_accepted": 1, "angle_from_the_leaving_atom": 93}]}, {"point": "saddle 1", "what": "Between the two ends of its descents, Si2–F7 forms and H23 moves from F7 to O10.", "unstable_mode_per_cm": "109i", "that_mode_mostly_changes": ["Si2–F7"], "free_energy_at_25_C_kJ_per_mol": {"ωB97M-V": 33.2, "PBE0-D3(BJ)": 42.4, "r²SCAN-D4": 29.8, "LC-ωPBE-D3(BJ)": 37.9, "ωB97M-V in C-PCM": 40.7}, "energy_without_thermal_terms_by_ωB97M-V_kJ_per_mol": -20.1, "centre": "Si2", "centre's_charge": 1.92, "centre's_neighbours": [{"atoms": "Si2–C5", "group": "CH₃, which leaves", "length_ang": 1.87, "bond_order": 0.75, "charge": -0.94}, {"atoms": "Si2–F1", "group": "F", "length_ang": 1.676, "bond_order": 0.55, "charge": -0.63, "hydrogen_bonds_accepted": 0, "angle_from_the_leaving_atom": 102}, {"atoms": "Si2–F3", "group": "F", "length_ang": 1.701, "bond_order": 0.52, "charge": -0.61, "hydrogen_bonds_accepted": 1, "angle_from_the_leaving_atom": 101}, {"atoms": "Si2–F4", "group": "F", "length_ang": 1.709, "bond_order": 0.51, "charge": -0.61, "hydrogen_bonds_accepted": 1, "angle_from_the_leaving_atom": 100}, {"atoms": "Si2–F6", "group": "F", "length_ang": 1.702, "bond_order": 0.51, "charge": -0.6, "hydrogen_bonds_accepted": 1, "angle_from_the_leaving_atom": 102}, {"atoms": "Si2–F7", "group": "F", "length_ang": 2.441, "bond_order": 0.15, "charge": -0.6, "hydrogen_bonds_accepted": 2, "angle_from_the_leaving_atom": 179}], "other_changing_bonds": [{"atoms": "F7–H23", "length_ang": 1.258, "bond_order": 0.31}, {"atoms": "O10–H23", "length_ang": 1.112, "bond_order": 0.52}], "other_imaginary_modes_counted_as_real_per_cm": ["28i"]}, {"point": "intermediate 2", "what": "an adduct", "molecules": "SiCH₃F₅²⁻ + H₃O⁺ + 5 H₂O", "free_energy_at_25_C_kJ_per_mol": {"ωB97M-V": 22.1, "PBE0-D3(BJ)": 32.1, "r²SCAN-D4": 19.3, "LC-ωPBE-D3(BJ)": 26.7, "ωB97M-V in C-PCM": 30.4}, "energy_without_thermal_terms_by_ωB97M-V_kJ_per_mol": -41.2, "centre": "Si2", "centre's_charge": 1.89, "centre's_neighbours": [{"atoms": "Si2–C5", "group": "CH₃, which leaves", "length_ang": 1.909, "bond_order": 0.71, "charge": -0.93}, {"atoms": "Si2–F1", "group": "F", "length_ang": 1.758, "bond_order": 0.45, "charge": -0.62, "hydrogen_bonds_accepted": 1, "angle_from_the_leaving_atom": 94}, {"atoms": "Si2–F3", "group": "F", "length_ang": 1.72, "bond_order": 0.49, "charge": -0.67, "hydrogen_bonds_accepted": 0, "angle_from_the_leaving_atom": 94}, {"atoms": "Si2–F4", "group": "F", "length_ang": 1.762, "bond_order": 0.45, "charge": -0.63, "hydrogen_bonds_accepted": 1, "angle_from_the_leaving_atom": 94}, {"atoms": "Si2–F6", "group": "F", "length_ang": 1.799, "bond_order": 0.43, "charge": -0.58, "hydrogen_bonds_accepted": 2, "angle_from_the_leaving_atom": 179}, {"atoms": "Si2–F7", "group": "F", "length_ang": 1.718, "bond_order": 0.49, "charge": -0.67, "hydrogen_bonds_accepted": 0, "angle_from_the_leaving_atom": 95}]}, {"point": "saddle 2", "what": "Between the two ends of its descents, Si2–C5 breaks and H23 moves from O10 to C5.", "unstable_mode_per_cm": "1191i", "that_mode_mostly_changes": ["C5–H23", "O10–H23"], "free_energy_at_25_C_kJ_per_mol": {"ωB97M-V": 112.5, "PBE0-D3(BJ)": 115.0, "r²SCAN-D4": 99.2, "LC-ωPBE-D3(BJ)": 116.3, "ωB97M-V in C-PCM": 117.2}, "energy_without_thermal_terms_by_ωB97M-V_kJ_per_mol": 61.8, "centre": "Si2", "centre's_charge": 1.99, "centre's_neighbours": [{"atoms": "Si2–C5", "group": "CH₄, which leaves", "length_ang": 2.116, "bond_order": 0.4, "charge": -0.96}, {"atoms": "Si2–F1", "group": "F", "length_ang": 1.698, "bond_order": 0.51, "charge": -0.65, "hydrogen_bonds_accepted": 0, "angle_from_the_leaving_atom": 90}, {"atoms": "Si2–F3", "group": "F", "length_ang": 1.735, "bond_order": 0.47, "charge": -0.62, "hydrogen_bonds_accepted": 1, "angle_from_the_leaving_atom": 90}, {"atoms": "Si2–F4", "group": "F", "length_ang": 1.724, "bond_order": 0.48, "charge": -0.62, "hydrogen_bonds_accepted": 1, "angle_from_the_leaving_atom": 88}, {"atoms": "Si2–F6", "group": "F", "length_ang": 1.694, "bond_order": 0.53, "charge": -0.65, "hydrogen_bonds_accepted": 0, "angle_from_the_leaving_atom": 179}, {"atoms": "Si2–F7", "group": "F", "length_ang": 1.698, "bond_order": 0.51, "charge": -0.65, "hydrogen_bonds_accepted": 0, "angle_from_the_leaving_atom": 89}], "other_changing_bonds": [{"atoms": "C5–H23", "length_ang": 1.325, "bond_order": 0.45}, {"atoms": "O10–H23", "length_ang": 1.34, "bond_order": 0.33}]}, {"point": "the products' complex", "molecules": "SiHOF₄⁻ + CH₄ + HF + 5 H₂O", "free_energy_at_25_C_kJ_per_mol": {"ωB97M-V": -89.5, "PBE0-D3(BJ)": -80.7, "r²SCAN-D4": -90.9, "LC-ωPBE-D3(BJ)": -88.0, "ωB97M-V in C-PCM": -94.8}, "energy_without_thermal_terms_by_ωB97M-V_kJ_per_mol": -126.3, "centre": "Si2", "centre's_charge": 2.04, "centre's_neighbours": [{"atoms": "Si2–C5", "group": "CH₄, which leaves", "length_ang": 4.134, "bond_order": 0, "charge": -0.67}, {"atoms": "Si2–F1", "group": "F", "length_ang": 1.696, "bond_order": 0.52, "charge": -0.65, "hydrogen_bonds_accepted": 0}, {"atoms": "Si2–F3", "group": "F", "length_ang": 1.654, "bond_order": 0.56, "charge": -0.59, "hydrogen_bonds_accepted": 1}, {"atoms": "Si2–F4", "group": "F", "length_ang": 1.638, "bond_order": 0.59, "charge": -0.6, "hydrogen_bonds_accepted": 0}, {"atoms": "Si2–F6", "group": "F", "length_ang": 1.687, "bond_order": 0.52, "charge": -0.65, "hydrogen_bonds_accepted": 0}, {"atoms": "Si2–O10", "group": "OH", "length_ang": 1.655, "bond_order": 0.71, "charge": -0.9, "hydrogen_bonds_accepted": 1}]}], "barrier": {"at_25_C_kJ_per_mol": {"ωB97M-V": 112.5, "PBE0-D3(BJ)": 115.0, "r²SCAN-D4": 99.2, "LC-ωPBE-D3(BJ)": 116.3, "ωB97M-V in C-PCM": 117.2}, "range_over_the_methods_kJ_per_mol": 18.0, "that_range_as_percent_of_ωB97M-V's_barrier": 16, "by_ωB97M-V_it_runs": "from the separate reactants to saddle 2", "its_parts_by_ωB97M-V_kJ_per_mol": {"energy_in_a_vacuum": 139.8, "the_continuum": -78.0, "zero_point_energy": -1.9, "thermal_enthalpy": 1.2, "minus_T_times_entropy": 51.4}, "the_same_rise_by_the_structures'_B3LYP-D4_kJ_per_mol": 124.0}, "rates": [{"celsius": 25, "barrier_by_ωB97M-V_kJ_per_mol": 112.5, "log10_of_the_rate_per_second_with_1_mol_per_L_of_etchant": {"ωB97M-V": -6.9, "PBE0-D3(BJ)": -7.4, "r²SCAN-D4": -4.6, "LC-ωPBE-D3(BJ)": -7.6, "ωB97M-V in C-PCM": -7.7}, "log10_of_the_dilute_rate_constant_from_the_separate_reactants_by_ωB97M-V_L_per_mol_s": -6.9}, {"celsius": 80, "barrier_by_ωB97M-V_kJ_per_mol": 122.6, "log10_of_the_rate_per_second_with_1_mol_per_L_of_etchant": {"ωB97M-V": -5.3, "PBE0-D3(BJ)": -5.6, "r²SCAN-D4": -3.3, "LC-ωPBE-D3(BJ)": -5.8, "ωB97M-V in C-PCM": -6.0}}], "net_reaction": {"about": "That bond's reaction with the neutral reagent, between separate molecules in the continuum with no explicit water, each at 1 mol/L but for water, which is pure. Against eight measured equilibria, ωB97M-V's net reactions are 28 kJ/mol (109%) too favourable for the four in which HF replaces a borate's OH, and 6 (47%) off on average for the rest. Against the NBS tables (Wagman et al., J. Phys. Chem. Ref. Data 11, Suppl. 2, 1982), ωB97M-V in SMD hydrates a lone HF 14 kJ/mol (43%) too weakly, and a water 4 kJ/mol (16%) too strongly, which by itself makes the side with HF too high.", "smiles": "C[Si](F)(F)F + F >> C + F[Si](F)(F)F", "free_energy_at_25_C_kJ_per_mol": {"ωB97M-V": -93.1, "PBE0-D3(BJ)": -87.0, "r²SCAN-D4": -101.4, "LC-ωPBE-D3(BJ)": -85.7, "CCSD(T)": -99.3, "ωB97M-V in C-PCM": -100.1}, "energy_without_thermal_terms_by_ωB97M-V_kJ_per_mol": -92.0}, "starts_in_the_search": 7186, "series": ["Si–CH₃, with OH or F on the centre, in which what changes is the number of F groups on the centre", "SiF₃ bound to an organic group, in which what changes is the group that leaves", "SiF₃ bound to a bridging C, in which what changes is the group that leaves", "SiF₃–CH₃ with each etchant"], "structures_ang": {"the separate cluster": ["C -0.373 -0.771 -0.523", "Si 0.302 0.623 0.422", "F 0.434 0.323 1.987", "F 1.766 1.061 -0.048", "F -0.587 1.948 0.321", "H 0.281 -1.651 -0.417", "H -0.444 -0.506 -1.590", "H -1.378 -1.027 -0.152"], "the reactants' complex": ["F 3.188 3.288 -2.360", "Si 2.614 2.252 -1.283", "F 2.142 3.161 -0.056", "F 1.275 1.678 -1.939", "C 3.822 0.975 -0.835", "F -2.767 0.154 1.885", "F -0.926 -0.844 2.812", "O -3.199 -1.591 -0.112", "O 0.653 -1.507 -0.874", "O -0.952 -2.934 0.943", "O -1.560 -0.074 -1.838", "O -1.244 1.788 0.237", "O 0.980 0.359 1.167", "H 4.726 1.446 -0.420", "H 3.395 0.294 -0.085", "H 4.101 0.395 -1.729", "H -1.832 -0.353 2.383", "H -3.184 -0.939 0.629", "H -4.118 -1.886 -0.190", "H 0.168 -2.120 -0.276", "H -0.072 -1.013 -1.325", "H -1.793 -2.644 0.529", "H -0.852 -2.309 1.691", "H -2.224 -0.646 -1.397", "H -1.450 0.670 -1.199", "H -0.384 1.415 0.542", "H -1.893 1.336 0.816", "H 0.966 -0.298 0.431", "H 0.420 -0.055 1.854"], "held point 1": ["F 0.314 -0.864 -3.967", "Si 1.688 -0.604 -3.190", "F 2.819 -0.905 -4.288", "F 1.785 0.974 -2.958", "C 1.915 -1.619 -1.703", "F -0.780 0.356 -1.257", "F -0.028 -2.657 1.177", "O 1.895 -1.007 1.825", "O -1.732 -1.261 0.317", "O -2.513 0.262 2.343", "O 1.050 1.249 0.439", "O -0.903 2.405 1.881", "O -2.227 2.519 -0.682", "H 1.081 -1.469 -1.006", "H 2.856 -1.344 -1.202", "H 1.964 -2.682 -1.987", "H -0.925 -1.924 0.716", "H 1.830 -0.864 2.780", "H 1.179 -1.666 1.614", "H -2.066 -0.699 1.080", "H -1.322 -0.596 -0.373", "H -1.958 1.078 2.247", "H -3.429 0.563 2.240", "H 0.424 0.896 -0.245", "H 1.370 0.454 0.926", "H -0.102 2.019 1.428", "H -0.570 2.981 2.585", "H -1.715 1.719 -0.959", "H -1.898 2.688 0.221"], "intermediate 1": ["F 3.945 -0.683 -0.732", "Si 2.313 -0.638 -0.586", "F 1.513 -1.774 -1.492", "F 2.234 0.392 -1.982", "C 1.471 0.613 0.501", "F -2.331 1.155 0.701", "F 2.402 -1.820 0.673", "O -2.045 -0.209 -1.262", "O -1.062 -2.510 -0.647", "O -0.328 1.317 -2.479", "O -0.092 -2.339 1.883", "O -0.968 3.111 -0.481", "O -1.266 -0.025 2.796", "H 1.701 1.642 0.194", "H 1.731 0.479 1.560", "H 0.382 0.480 0.409", "H -1.658 -1.123 -1.004", "H -1.339 0.298 -1.796", "H -2.194 0.364 -0.373", "H -0.793 -2.484 0.311", "H -0.208 -2.490 -1.116", "H -0.446 2.050 -1.825", "H 0.596 1.015 -2.363", "H 0.822 -2.140 1.600", "H -0.456 -1.486 2.228", "H -1.465 2.434 0.045", "H -0.198 3.335 0.062", "H -0.608 0.586 3.159", "H -1.653 0.450 2.014"], "saddle 1": ["F 0.119 3.167 0.133", "Si 0.999 1.773 -0.174", "F 0.975 1.440 1.494", "F 0.453 1.843 -1.792", "C 2.728 2.456 -0.372", "F 1.247 0.109 -0.431", "F -1.262 0.885 0.063", "O 0.852 -2.115 1.138", "O -1.386 -2.990 -0.066", "O -1.826 -0.841 -1.460", "O -2.460 -0.106 2.212", "O 0.012 -0.381 -3.280", "O 0.076 -0.492 3.263", "H 2.759 3.227 -1.158", "H 3.448 1.669 -0.648", "H 3.081 2.919 0.563", "H 1.058 -1.358 0.552", "H -0.543 -2.742 0.409", "H 0.580 -1.674 1.978", "H -1.173 -3.783 -0.580", "H -1.657 -1.719 -0.976", "H -1.167 -0.771 -2.219", "H -1.559 -0.024 -0.754", "H -2.044 0.290 1.404", "H -2.850 -0.939 1.905", "H 0.279 0.454 -2.834", "H -0.330 -0.112 -4.146", "H 0.472 0.242 2.753", "H -0.879 -0.428 3.023"], "intermediate 2": ["F -1.725 0.138 1.367", "Si -1.746 1.399 0.142", "F -1.611 2.484 -1.186", "F -0.127 1.858 0.666", "C -2.607 2.676 1.269", "F -0.898 0.209 -0.908", "F -3.208 0.745 -0.479", "O -0.397 -2.437 -0.562", "O 2.134 -2.775 -1.376", "O 1.190 1.021 -2.331", "O 1.834 0.202 1.362", "O -0.005 -1.723 2.112", "O 2.826 -0.353 -0.899", "H -1.947 3.529 1.499", "H -3.509 3.088 0.786", "H -2.925 2.240 2.231", "H 1.166 -2.709 -1.134", "H 2.605 -1.336 -1.108", "H -0.271 -2.446 0.410", "H 2.155 -2.985 -2.322", "H 0.350 0.784 -1.865", "H 2.238 0.200 -1.531", "H 1.082 0.702 -3.241", "H 1.119 0.845 1.125", "H 1.337 -0.570 1.719", "H -0.703 -1.043 1.947", "H -0.183 -2.088 2.992", "H 2.451 -0.155 0.057", "H -0.624 -1.498 -0.742"], "saddle 2": ["F -3.736 -0.647 -0.096", "Si -2.725 0.282 -1.095", "F -2.292 1.246 0.280", "F -1.646 1.224 -2.054", "C -1.119 -1.035 -0.690", "F -3.984 1.360 -1.443", "F -3.121 -0.669 -2.445", "O 0.969 1.788 -1.431", "O 2.637 -0.215 -0.719", "O 1.121 -2.361 -0.125", "O 2.064 0.495 1.963", "O 0.040 2.245 1.173", "O 1.183 -2.011 2.548", "H -1.725 -1.899 -0.412", "H -0.726 -0.381 0.091", "H -0.715 -0.974 -1.702", "H 0.766 2.091 -0.518", "H 0.089 1.523 -1.769", "H 2.047 0.495 -1.093", "H 1.777 -1.663 -0.396", "H 3.463 -0.183 -1.224", "H 1.136 -2.341 0.873", "H -0.026 -1.733 -0.417", "H 1.325 1.114 1.771", "H 2.414 0.267 1.075", "H -0.849 1.911 0.915", "H -0.106 3.113 1.579", "H 0.289 -1.985 2.920", "H 1.450 -1.059 2.441"], "the products' complex": ["F -2.247 0.995 -0.542", "Si -1.030 1.616 -1.548", "F -1.152 3.055 -0.742", "F -2.016 1.398 -2.838", "C -1.129 -2.402 -2.517", "F 0.121 2.316 -2.563", "F 3.549 -0.730 0.715", "O 2.126 1.167 0.572", "O -1.486 2.983 2.062", "O 0.068 0.479 -1.058", "O 1.767 -2.781 0.897", "O 0.329 0.931 2.546", "O -0.473 -1.242 0.982", "H -1.488 -3.312 -3.020", "H -1.929 -1.990 -1.885", "H -0.837 -1.655 -3.268", "H -1.275 -1.784 1.007", "H 1.487 0.987 -0.164", "H 1.533 1.154 1.380", "H -0.321 1.660 2.411", "H 1.943 -3.270 1.715", "H -0.260 -2.646 -1.889", "H -0.251 -0.168 -0.380", "H 2.469 -2.092 0.856", "H -1.435 3.101 1.095", "H -0.078 0.146 2.116", "H 2.919 0.127 0.652", "H -1.194 3.831 2.431", "H 0.290 -1.876 0.979"]}, "run_times": ["search by a learned potential (OrbMol-v2) plus a model of solvation (29 atoms): 541 s on 32 vCPUs (AMD EPYC).", "convergence of saddles, with the descents to their ends, by B3LYP-D4 in C-PCM water, in PySCF, 3 runs (29 atoms): 773 to 957 s each on 8 vCPUs (AMD EPYC).", "relaxation of the lowest candidates by B3LYP-D4 in C-PCM water, in PySCF, 4 runs (29 atoms): 412 to 717 s each on 8 vCPUs (AMD EPYC).", "vibrations by B3LYP-D4 in C-PCM water, in PySCF, 7 runs (29 atoms): 590 to 861 s each on 32 vCPUs (AMD EPYC, Intel Xeon).", "search by a learned potential (OrbMol-v2) plus a model of solvation, 4 runs (2 to 8 atoms): 11 to 22 s each on 4 vCPUs (AMD EPYC, Intel Xeon).", "relaxation of the lowest candidates by B3LYP-D4 in C-PCM water, in PySCF, 5 runs (2 to 21 atoms): 12 to 281 s each on 4 vCPUs (AMD EPYC, Intel Xeon).", "vibrations by B3LYP-D4 in C-PCM water, in PySCF, 4 runs (2 to 8 atoms): 7 to 71 s each on 4 vCPUs (AMD EPYC).", "search by a learned potential (OrbMol-v2) plus a model of solvation (21 atoms): 1,103 s on 16 vCPUs (AMD EPYC).", "vibrations by B3LYP-D4 in C-PCM water, in PySCF (21 atoms): 340 s on 16 vCPUs (AMD EPYC).", "def2-TZVPD single points in PySCF, in four functionals in SMD water, and in ωB97M-V also in C-PCM and a vacuum, 7 runs (29 atoms): 707 to 1,101 s each on 8 vCPUs (AMD EPYC).", "def2-TZVPD single points in PySCF, in four functionals in SMD water, and in ωB97M-V also in C-PCM and a vacuum, 5 runs (2 to 21 atoms): 11 to 374 s each on 4 vCPUs (AMD EPYC, Intel Xeon)."]}